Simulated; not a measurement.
{"formula": "ZrTa2C2", "space_group": "Immm", "property": "optical response and colour of a metal", "method": {"name": "r²SCAN", "program": "dft", "known_error": "In our tests on 21 metals, its reflectance near 633 nm missed the measured one by 4 percentage points in the median, but by 19 to 28 in copper, TiN and AuAl₂, and in an earlier test by 38 in VN."}, "notes": ["The spectrum is that of independent particles, without local fields or spin–orbit coupling. The free electrons' damping isn't calculated, but taken as 0.1 eV. The transitions between bands are smeared by 0.1 eV, and their lifetimes, which would smooth peaks and dips, are left out.", "A reflectance is a flat surface's at normal incidence, and the colour is that of its mirror reflection in daylight. They and ε are means over polarisations. The film is free-standing and has that mean ε, and the sunlight is AM1.5G. The sphere is far smaller than the wavelength, and a value for a range is a mean over photon energy.", "The lowest plasmon is taken as the first energy at which ε₁ rises through zero with an ε₂ under 2, or under 5 if that zero is sharp. The strongest peak of energy loss can lie far higher. Over 8 eV ε₁ often grazes zero, so the plasmon can be many eV wide, and another zero could have counted. Its energy hasn't been tested against measurement."], "structure": {"cell": {"a": 3.236, "b": 4.339, "c": 9.937}, "sites": [["Zr", "2a", 0, 0, 0], ["Ta", "4i", 0, 0, 0.3154], ["C", "4j", 0.5, 0, 0.1694]], "relaxed_in": "r²SCAN", "starting_structure": "a calculated one from the Alexandria database"}, "values": {"unscreened_plasma_energy_of_free_electrons_eV": 4.44, "least_unscreened_plasma_energy_over_polarisations_eV": 3.19, "polarisation_of_plasmon_and_onset": "along a", "lowest_plasmon_eV": 21.78, "interband_onset_eV": null, "reflectance_percent": {"450 nm": 48, "550 nm": 46, "633 nm": 46, "650 nm": 46}, "permittivity_at_633_nm": {"ε1": 5.9, "ε2": 16}, "interband_ε2": {"0.5 eV": 36, "0.75 eV": 22, "1 eV": 21, "1.25 eV": 20, "1.5 eV": 17, "2 eV": 16, "3 eV": 15, "5 eV": 12}, "colour_CIELAB": {"L*": 74, "a*": 0, "b*": -1, "C*": 1}, "sunlight_absorbed_by_an_opaque_piece_percent": 48, "daylight_through_a_10_nm_film_percent": 26, "width_of_hyperbolic_range_eV": 0.0, "absorption_of_a_small_sphere_in_water_um2_per_um3": {"400 to 700 nm": 13, "700 to 1350 nm": 6.8}, "mean_interband_ε2_from_800_to_2500_nm": 22}, "ground_state": {"method": "r²SCAN", "program": "dft", "energy_above_hull_meV_per_atom": 50, "magnetic_order": "none"}, "notes_on_the_results": {"notes": ["The free electrons' plasma energy is 4.44 eV (5.3 along a, 4.6 along b and 3.2 along c). The plasmon is given for light polarised along a, where the crystal conducts best. That polarisation's ε₁ first rises through zero at 1.37 eV, but with an ε₂ of 15 that is too damped to count as a plasmon. The lowest zero that is sharp, or has little loss, is the plasmon at 21.78 eV.", "Up to 8 eV, the mean ε₂ of the transitions between bands has a local peak of 13 at 4.9 eV. For light polarised along a, the ε₂ of the transitions between bands is already over 1 at 0.3 eV, the lowest energy that is looked at, so no onset is given. A clear window, in which it stays under 1 just above the plasmon, is looked for only where the plasmon lies under 5 eV.", "At 633 nm, depending on the polarisation, it reflects 44% along a, 47% along b and 46% along c, a contrast of 2 points by the unrounded values.", "The absorption of a small sphere of it in water has no strong, clear peak between 0.5 and 5 eV, but rises to 38 μm² per μm³ by 5 eV. The sphere's plasmon needs ε₁ near −3.5 and a small ε₂.", "From 5.81 eV to 6.86 eV, ε₁ is negative for one polarisation and positive for another, and that is the widest of several such stretches. But to count as hyperbolic it has to be larger in size than ε₂ in both, and no such range is 0.05 eV wide. Within that stretch it comes nearest at 6.36 eV, where ε is 0.36 + 8.5i along a, 1.7 + 7.5i along b and −1.0 + 7.8i along c."]}, "run_times": {"this_property": ["r²SCAN single point with independent-particle optics (5 atoms, 1,024 k-points, 38 empty bands): 4.8 min on 4 vCPUs (AMD EPYC)."]}}